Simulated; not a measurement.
{"formula": "InTiTe2", "space_group": "R3m", "property": "relaxed structure and formation energy", "method": {"name": "r²SCAN+rVV10", "program": "dft"}, "notes": ["A learned potential took the relaxation's first steps, and DFT finished it. No distortion of lower symmetry was looked for, except any that an order of spins or orbitals brings, so the crystal may be unstable against one.", "The values with spin–orbit coupling rest on a further run, with no atom moved and the spins started along c. All the others leave it out.", "The hull is built from a list of measured and predicted phases of these elements, in the same method. Most of those were relaxed by a learned potential and then loosely by DFT, which in a few left the potential's cell as it was.", "In our tests the cohesive energies of 22 transition metals missed by 0.4 eV per atom on average, and a compound carries its elements' errors in proportion.", "The states at the Fermi level are averaged over about 0.1 eV.", "A label such as Te1 counts that element's sites, in the structure's order.", "The formation energy is relative to fcc In, ω-Ti (lower in r²SCAN+rVV10 than its usual form) and trigonal Te.", "Our list of phases has no other structure of this formula, so none was compared.", "r²SCAN+rVV10 can give a metal moments that are too large, or that the real one lacks, and can choose the wrong order."], "caution": "Some of these results are doubtful; see the notes after them.", "structure": {"cell": {"a": 3.936, "c": 24.614}, "sites": [["In", "3a", 0, 0, 0], ["Ti", "3a", 0, 0, 0.1652], ["Te", "3a", 0, 0, 0.5655], ["Te", "3a", 0, 0, 0.7636]], "relaxed_in": "r²SCAN+rVV10", "before_relaxation": {"source": "a calculated one from the Alexandria database", "space_group": "R3m", "cell": {"a": 3.804, "c": 26.392}, "sites": [["In", "3a", 0, 0, 0], ["Ti", "3a", 0, 0, 0.1636], ["Te", "3a", 0, 0, 0.562], ["Te", "3a", 0, 0, 0.7648]]}}, "values": {"formation_energy_eV_per_atom": -0.58, "energy_above_hull_meV_per_atom": 77, "cohesive_energy_eV_per_atom": 3.72, "band_gap_eV": 0.0, "states_at_fermi_level_per_eV_per_atom": 0.16, "unenhanced_sommerfeld_coefficient_mJ_per_K2_per_mol_of_atoms": 0.38, "density_g_per_cm3": 6.3, "volume_Å3_per_atom": 27.52, "magnetic_order": "antiferromagnetic", "kind_of_order_is_decided_in_this_method": false, "net_moment_μB_per_formula_unit": 0.0, "formation_energy_with_spin_orbit_eV_per_atom": -0.572, "band_gap_with_spin_orbit_eV": 0.0, "states_at_fermi_level_with_spin_orbit_per_eV_per_atom": 0.22, "dimensions_of_bonding": 3, "is_polar": true, "nearest_neighbours_Å": {"Ti–Te": 2.81, "In–Te": 3.3}, "neighbours": {"In": "6 Te (3 at 3.30 and 3 at 3.37 Å) [distorted InTe₆ trigonal prism]", "Ti": "6 Te (3 at 2.81 and 3 at 2.83 Å) [TiTe₆ octahedron]", "Te1": "3 Ti at 2.81 Å and 3 In at 3.37 Å", "Te2": "3 Ti at 2.83 Å and 3 In at 3.30 Å"}, "shortest_distances_of_other_pairs_Å": {"In–In": 3.94, "Ti–Ti": 3.94}, "lowest_mixture_of_other_formulas": [{"formula": "Ti3Te4", "space_group": "C2/m", "share_of_atoms": 0.533, "formation_energy_eV_per_atom": -0.875, "structure_is_from": "the Materials Project"}, {"formula": "InTe", "space_group": "R3m", "share_of_atoms": 0.391, "formation_energy_eV_per_atom": -0.439, "structure_is_by_analogy": true}, {"formula": "Ti2In5", "space_group": "P4/mbm", "share_of_atoms": 0.076, "formation_energy_eV_per_atom": -0.264, "structure_is_from": "the Materials Project"}], "energy_above_that_mixture_meV_per_atom": 77}, "notes_on_the_results": {"notes": ["Through its 6 Te, In shares a face with 1 Ti, edges with 6 In and 3 Ti, and corners with 9 Ti. Through its 6 Te, Ti shares a face with 1 In, edges with 3 In and 6 Ti, and corners with 9 In.", "The magnetic order is undecided, since the lowest states are too close to rank with confidence.", "The Ti ions lie on a symmetry axis and, by a rough count from the net moment, may have their d level partly filled, and no run started from a Jahn–Teller distortion that alternates from ion to ion. So r²SCAN+rVV10 could have missed a gap that needs such a distortion, or an order of the orbitals or charges.", "It has no gap, as the valence and conduction bands overlap, by at least 0.40 eV.", "With spin–orbit coupling it has no gap, as the valence and conduction bands overlap by at least 0.08 eV. Without it there is none, as they overlap by at least 0.40 eV. The two overlaps come from different k-points, so a change in them needn't all be the coupling's."], "on_the_method": {"known_error": "On compounds with a large volume per atom in our tests, it missed measured formation enthalpies by 0.06 eV per atom and volumes by 1.7% on average. Its competing phases and elements may have used any of our builds. Put on one zero, their energies agreed within 0.13 meV per atom in nine of ten, but about one magnetic run in fifty ended in another state."}}, "run_times": {"relaxation_and_ground_state": ["The learned potential PET-MAD, first guess at the structure, which DFT may not use (4 atoms): 13 s on 4 vCPUs (AMD EPYC).", "r²SCAN+rVV10 single point, 7 runs: from 10 s (4 atoms, 392 k-points, light settings) to 31 s (4 atoms, 1,024 k-points, spin-polarised, light settings) on 4 vCPUs (Intel Xeon), summing to 2.2 min.", "r²SCAN+rVV10 single point, 5 runs (spin-polarised, light settings): from 9 s (8 atoms, 196 k-points) to 58 s (16 atoms, 256 k-points) on 16 vCPUs, summing to 1.9 min.", "r²SCAN+rVV10 relaxation, 3 runs (spin-polarised): from 26 s (4 atoms, 2,646 k-points, 5 steps) to 37 s (8 atoms, 1,323 k-points, 5 steps) on 16 vCPUs, summing to 93 s.", "r²SCAN+rVV10 single point with band energies, 4 runs (8 atoms, 1,323 k-points, spin-polarised): from 19 s (bands at 40 k-points) to 53 s (bands at 148 k-points) on 16 vCPUs, summing to 2.5 min.", "r²SCAN+rVV10 single point with density of states (8 atoms, 100 k-points, 800-point k-mesh for the density of states, spin-polarised): 17 s on 16 vCPUs (AMD EPYC).", "r²SCAN+rVV10+SOC single point with density of states (8 atoms, 100 k-points, 800-point k-mesh for the density of states): 58 s on 16 vCPUs (AMD EPYC).", "r²SCAN+rVV10+SOC single point with band energies (8 atoms, 100 k-points, bands at 11 k-points): 20 s on 16 vCPUs (Intel Xeon).", "Together these used 2.1 vCPU-hours."]}}